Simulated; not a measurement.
{"material": "amorphous Ta₀.₈Si₀.₂O₂.₀₆N₀.₂₃ on Si₃Ge", "family": "amorphous insulators on silicon, germanium and other cubic channels", "design": {"channel": "Si3Ge", "host": "Ta", "guest": "Si", "share": 0.2, "nitrogen": 0.1}, "what": "one periodic stack of amorphous Ta₀.₈Si₀.₂O₂.₀₆N₀.₂₃ and Si₃Ge(001), with two interfaces", "formula": "Ta28Ge24N10O85Si71", "method": "A stack is periodic, with two abrupt interfaces on Si₃Ge(001), and has no native oxide, interlayer, hydrogen or fixed charge. The insulator has just enough extra anions to take the electrons of the faces' cut bonds. The channel is an unstrained, ordered cell of eight atoms, and not a random alloy. The insulator was melted and quenched between the faces by the learned potential PET-MAD, with every mass set to 25 u, under restraints that keep the channel whole, its back bonds free of anions, the anions apart and the film unpolarised. Then r²SCAN relaxed it for up to about eight steps at one k-point, with the channel's inner planes held, and lined up the two sides by the potentials at their atoms. The insulator's edges are medians over 6 cells of the glass alone, which PET-MAD quenched and r²SCAN relaxed. They are from PBE0 with 1/ε∞ of exact exchange, in one snapshot of PET-MAD's zero-point and 300 K vibrations. The channel's edges are HSE06's at r²SCAN's lattice, with the valence edge raised as spin–orbit coupling raises r²SCAN's. The code is our DFT code, but for the channel's lattice and spin–orbit shift and the glass's ε∞, which are VASP's.", "check_against_measurements": {"summary": "This method failed its check, against internal photoemission from one group on 12 channels and photoemission from seven groups on silicon. Between channels, a change in the insulator's conduction edge over the channel's valence edge was 0.68 eV off (root mean square), where 0.5 was allowed and predicting no change gives 0.70. A change of insulator was 0.69 eV off for electrons, against 0.64, and 0.87 for holes, against 0.92. Without silica, both were about twice as far off as predicting no change. Against internal photoemission, the conduction edges of insulators other than silica lay 0.5 eV too low on silicon, on average, and 0.5 eV too high on germanium. Barriers for holes were 0.7 eV too high on average, and Al₂O₃'s and HfO₂'s on silicon 0.9 to 2.3 eV too high. Nine of the alloy channels weren't compared, SiGe among them. The channel's gap, which the barrier for electrons subtracts, is unchecked, as are the density, the permittivity and the bonds.", "properties": {}}, "caveats": ["The potential feels no long-range field, and it sets where the ions near the interface end up, and so the interface's dipole. Melting eight pairs again in r²SCAN moved their mean barriers by up to 0.7 eV, and the standard errors leave that out.", "A stack has a gap if r²SCAN gives it over 0.3 eV at its one k-point. The others are averaged in, and the mean is unsound if they are the majority.", "By our own rule, a cell is partly crystallised if its cations' strongest Bragg peak is over half a perfect crystal's. Glassy ones have 0.15 to 0.4 of it, and some lie between.", "The hybrid's gaps of these glasses can miss those of real films by about 2 eV either way. Silica's is 9.9 eV against a measured 8.9 (Afanas'ev and Stesmans, 2000)."], "against_photoemission": "This very pair wasn't compared. In the check's Ta₂O₅ on Si, the barrier for holes is 0.53 eV above one group's measured value. Nitrogen moves the valence edge, and this design may miss by another amount.", "this_stack": {"electron_barrier_ev": 1.019, "hole_barrier_ev": 3.256, "r2scan_gap_at_one_k_point_ev": 1.16}, "mean_of_all_stacks": {"electron_barrier_ev": 0.597, "hole_barrier_ev": 3.68, "percent_with_a_gap": 70.0}, "partly_crystallised": false, "strongest_bragg_peak_of_the_cations": 0.159, "mean_atom_of_the_channel_faces": {"bonds_to_insulator_anions": 2.062, "bonds_to_insulator_cations": 0.062, "bonds_along_the_face": 0.0, "share_with_under_four_bonds": 0.0}, "largest_force_left_ev_angstrom": 0.165, "quench_ps": 13.8, "structure_from_learned_potential": {"lattice_angstrom": [[10.99, 0.0, 0.0], [0.0, 10.99, 0.0], [0.0, 0.0, 31.531]], "sites_fractional": [["Si", 0.0193, 0.0217, 0.4336], ["Si", 0.2246, 0.2255, 0.437], ["Si", 0.0144, 0.5244, 0.4432], ["Si", 0.2203, 0.73, 0.441], ["Si", 0.5036, 0.0343, 0.4345], ["Si", 0.7112, 0.235, 0.4332], ["Si", 0.514, 0.5163, 0.4317], ["Si", 0.7223, 0.7338, 0.4394], ["Ge", 0.1169, 0.379, 0.3977], ["Si", 0.3662, 0.1316, 0.3904], ["Ge", 0.1202, 0.8695, 0.3938], ["Si", 0.3663, 0.6297, 0.395], ["Ge", 0.6145, 0.3733, 0.3882], ["Si", 0.8695, 0.1301, 0.3947], ["Ge", 0.6163, 0.8794, 0.3963], ["Si", 0.8764, 0.6326, 0.3976], ["Si", 0.9966, 0.2518, 0.3505], ["Ge", 0.2478, 0.996, 0.3485], ["Si", 0.9956, 0.7483, 0.3495], ["Ge", 0.2483, 0.4983, 0.3504], ["Si", 0.4932, 0.2475, 0.3463], ["Ge", 0.7499, 0.9991, 0.3501], ["Si", 0.4953, 0.7504, 0.3505], ["Ge", 0.7543, 0.5038, 0.3501], ["Si", 0.1236, 0.1264, 0.305], ["Si", 0.3764, 0.3736, 0.305], ["Si", 0.1236, 0.6264, 0.305], ["Si", 0.3764, 0.8736, 0.305], ["Si", 0.6236, 0.1264, 0.305], ["Si", 0.8764, 0.3736, 0.305], ["Si", 0.6236, 0.6264, 0.305], ["Si", 0.8764, 0.8736, 0.305], ["Si", 0.9986, 0.0014, 0.2624], ["Si", 0.2514, 0.2486, 0.2624], ["Si", 0.9986, 0.5014, 0.2624], ["Si", 0.2514, 0.7486, 0.2624], ["Si", 0.4986, 0.0014, 0.2624], ["Si", 0.7514, 0.2486, 0.2624], ["Si", 0.4986, 0.5014, 0.2624], ["Si", 0.7514, 0.7486, 0.2624], ["Ge", 0.1236, 0.3736, 0.2188], ["Si", 0.3764, 0.1264, 0.2188], ["Ge", 0.1236, 0.8736, 0.2188], ["Si", 0.3764, 0.6264, 0.2188], ["Ge", 0.6236, 0.3736, 0.2188], ["Si", 0.8764, 0.1264, 0.2188], ["Ge", 0.6236, 0.8736, 0.2188], ["Si", 0.8764, 0.6264, 0.2188], ["Si", 0.9986, 0.2486, 0.1743], ["Ge", 0.2514, 0.0014, 0.1743], ["Si", 0.9986, 0.7486, 0.1743], ["Ge", 0.2514, 0.5014, 0.1743], ["Si", 0.4986, 0.2486, 0.1743], ["Ge", 0.7514, 0.0014, 0.1743], ["Si", 0.4986, 0.7486, 0.1743], ["Ge", 0.7514, 0.5014, 0.1743], ["Si", 0.1236, 0.1264, 0.1307], ["Si", 0.3764, 0.3736, 0.1307], ["Si", 0.1236, 0.6264, 0.1307], ["Si", 0.3764, 0.8736, 0.1307], ["Si", 0.6236, 0.1264, 0.1307], ["Si", 0.8764, 0.3736, 0.1307], ["Si", 0.6236, 0.6264, 0.1307], ["Si", 0.8764, 0.8736, 0.1307], ["Si", 0.9984, 0.9996, 0.0881], ["Si", 0.2579, 0.2437, 0.091], ["Si", 0.0, 0.5027, 0.088], ["Si", 0.251, 0.7486, 0.087], ["Si", 0.5053, 0.9987, 0.0861], ["Si", 0.754, 0.2454, 0.0866], ["Si", 0.4964, 0.5031, 0.0892], ["Si", 0.7537, 0.7513, 0.0873], ["Ge", 0.1279, 0.3639, 0.0502], ["Si", 0.3901, 0.1369, 0.0456], ["Ge", 0.1073, 0.8583, 0.045], ["Si", 0.3798, 0.6266, 0.043], ["Ge", 0.6227, 0.3764, 0.0477], ["Si", 0.8853, 0.1265, 0.0414], ["Ge", 0.6239, 0.8666, 0.0394], ["Si", 0.8974, 0.6475, 0.0452], ["Si", 0.0423, 0.2248, 0.0011], ["Ge", 0.2374, 0.0145, 0.0141], ["Si", 0.9833, 0.7653, 0.9778], ["Ge", 0.2632, 0.4749, 0.0048], ["Si", 0.4836, 0.2865, 0.9992], ["Ge", 0.7783, 0.9785, 0.9969], ["Si", 0.5313, 0.7069, 0.9965], ["Ge", 0.7539, 0.5188, 0.0115], ["O", 0.8096, 0.2728, 0.8986], ["O", 0.5605, 0.1892, 0.7874], ["O", 0.3095, 0.9247, 0.9725], ["Ta", 0.5205, 0.324, 0.6877], ["O", 0.7476, 0.6573, 0.6953], ["Ta", 0.623, 0.0872, 0.7472], ["Ta", 0.6809, 0.1829, 0.9188], ["O", 0.2721, 0.8028, 0.4826], ["O", 0.8894, 0.4336, 0.7131], ["O", 0.7503, 0.3137, 0.4738], ["O", 0.9545, 0.4583, 0.4836], ["Si", 0.416, 0.6921, 0.9072], ["N", 0.9818, 0.2554, 0.65], ["Si", 0.3754, 0.4107, 0.9201], ["O", 0.3091, 0.7789, 0.5676], ["O", 0.3078, 0.7884, 0.8939], ["O", 0.2428, 0.7538, 0.7946], ["Ta", 0.5751, 0.3946, 0.593], ["Si", 0.0771, 0.1496, 0.6741], ["N", 0.0193, 0.083, 0.7188], ["N", 0.2958, 0.0138, 0.7707], ["O", 0.482, 0.5961, 0.7142], ["O", 0.9931, 0.6722, 0.6915], ["N", 0.1651, 0.2933, 0.7763], ["N", 0.7825, 0.1764, 0.7212], ["Ta", 0.8497, 0.652, 0.8279], ["O", 0.0257, 0.2904, 0.9536], ["O", 0.5297, 0.6992, 0.7873], ["O", 0.5226, 0.6898, 0.8721], ["O", 0.3577, 0.2701, 0.8309], ["O", 0.5149, 0.5239, 0.5597], ["O", 0.1623, 0.4241, 0.6671], ["Ta", 0.8356, 0.373, 0.5228], ["N", 0.6256, 0.6157, 0.4465], ["Si", 0.9789, 0.6685, 0.6406], ["Ta", 0.596, 0.5994, 0.5103], ["O", 0.2928, 0.0788, 0.9102], ["O", 0.9578, 0.6928, 0.7714], ["O", 0.7347, 0.008, 0.501], ["O", 0.3416, 0.6544, 0.6515], ["N", 0.1501, 0.1268, 0.9822], ["O", 0.7458, 0.5898, 0.7759], ["Ta", 0.2454, 0.6618, 0.6035], ["Ta", 0.1221, 0.6385, 0.8001], ["O", 0.1955, 0.2102, 0.7001], ["Ta", 0.8288, 0.2962, 0.6816], ["N", 0.3826, 0.3832, 0.9744], ["O", 0.0993, 0.7328, 0.6197], ["O", 0.3657, 0.8019, 0.7169], ["Ta", 0.8955, 0.1118, 0.7679], ["O", 0.5377, 0.9431, 0.7473], ["Si", 0.4371, 0.7109, 0.6865], ["O", 0.2546, 0.3381, 0.903], ["O", 0.9889, 0.4385, 0.8877], ["O", 0.5757, 0.2333, 0.9626], ["O", 0.6395, 0.6112, 0.9855], ["O", 0.5245, 0.951, 0.5542], ["N", 0.4568, 0.3671, 0.6363], ["O", 0.8842, 0.2457, 0.8057], ["O", 0.719, 0.7717, 0.8341], ["Ta", 0.3869, 0.8783, 0.5219], ["O", 0.9657, 0.3812, 0.5656], ["O", 0.8575, 0.7387, 0.6265], ["O", 0.1579, 0.5375, 0.7495], ["Ta", 0.3843, 0.8725, 0.7734], ["O", 0.1974, 0.5103, 0.5854], ["O", 0.1405, 0.0648, 0.6366], ["O", 0.5906, 0.1567, 0.8709], ["Ta", 0.2193, 0.9105, 0.9231], ["O", 0.4974, 0.4495, 0.7998], ["Ta", 0.8596, 0.377, 0.846], ["O", 0.1955, 0.5107, 0.8329], ["O", 0.4639, 0.2765, 0.5571], ["Ta", 0.0723, 0.388, 0.6109], ["Ta", 0.2031, 0.3372, 0.8355], ["O", 0.5017, 0.7575, 0.5114], ["O", 0.8772, 0.866, 0.976], ["O", 0.6338, 0.4145, 0.7238], ["O", 0.7312, 0.7648, 0.4923], ["O", 0.7449, 0.5281, 0.5238], ["O", 0.0904, 0.2329, 0.8624], ["Ta", 0.1623, 0.1174, 0.759], ["Ta", 0.8966, 0.0348, 0.5266], ["O", 0.97, 0.9631, 0.4784], ["O", 0.8986, 0.1979, 0.5214], ["O", 0.5501, 0.7638, 0.6586], ["O", 0.7915, 0.5445, 0.8669], ["O", 0.9472, 0.6459, 0.9491], ["O", 0.9372, 0.4881, 0.8074], ["Ta", 0.3187, 0.2173, 0.5415], ["O", 0.4845, 0.4829, 0.4823], ["O", 0.975, 0.528, 0.627], ["O", 0.7638, 0.0103, 0.7794], ["O", 0.5345, 0.1561, 0.6991], ["O", 0.6022, 0.1401, 0.4461], ["O", 0.4721, 0.7429, 0.9513], ["O", 0.1244, 0.1198, 0.4483], ["O", 0.079, 0.0153, 0.9055], ["Ta", 0.9893, 0.4772, 0.9439], ["O", 0.692, 0.3634, 0.832], ["O", 0.0437, 0.0627, 0.7979], ["O", 0.6678, 0.5303, 0.6238], ["O", 0.4933, 0.3711, 0.8919], ["O", 0.6592, 0.7378, 0.5757], ["O", 0.0435, 0.0284, 0.5618], ["O", 0.1209, 0.6257, 0.4563], ["Si", 0.1542, 0.091, 0.586], ["O", 0.4807, 0.885, 0.8264], ["Ta", 0.5785, 0.544, 0.7609], ["Ta", 0.6752, 0.8824, 0.537], ["Ta", 0.2124, 0.3903, 0.7224], ["O", 0.38, 0.3716, 0.7231], ["O", 0.8428, 0.4346, 0.9733], ["Ta", 0.8744, 0.599, 0.7274], ["O", 0.0107, 0.6936, 0.8464], ["O", 0.7146, 0.3246, 0.5637], ["O", 0.4304, 0.9931, 0.4777], ["O", 0.2826, 0.0447, 0.5565], ["O", 0.1471, 0.5113, 0.9661], ["O", 0.7391, 0.0437, 0.9452], ["O", 0.8113, 0.9338, 0.5695], ["O", 0.1016, 0.8129, 0.9506], ["Si", 0.5699, 0.7676, 0.8316], ["Ta", 0.5309, 0.3019, 0.8358], ["N", 0.1854, 0.2475, 0.5796], ["Ta", 0.1498, 0.1674, 0.9174], ["Ta", 0.6901, 0.6887, 0.6325], ["O", 0.36, 0.5575, 0.9139], ["O", 0.6871, 0.3094, 0.6499], ["O", 0.2835, 0.2564, 0.4844]]}, "structure_after_r2scan": {"lattice_angstrom": [[10.99, 0.0, 0.0], [0.0, 10.99, 0.0], [0.0, 0.0, 31.531]], "sites_fractional": [["Si", 0.0156, 0.0182, 0.4321], ["Si", 0.2155, 0.226, 0.4327], ["Si", 0.0101, 0.5294, 0.4431], ["Si", 0.2193, 0.7297, 0.4372], ["Si", 0.4925, 0.0476, 0.4392], ["Si", 0.7114, 0.2317, 0.4312], ["Si", 0.5115, 0.517, 0.4319], ["Si", 0.7222, 0.7316, 0.4381], ["Ge", 0.1091, 0.382, 0.3971], ["Si", 0.3633, 0.1336, 0.3895], ["Ge", 0.1178, 0.8698, 0.3919], ["Si", 0.3654, 0.6275, 0.394], ["Ge", 0.612, 0.3734, 0.3885], ["Si", 0.8664, 0.126, 0.3938], ["Ge", 0.6066, 0.883, 0.4006], ["Si", 0.8749, 0.6345, 0.3966], ["Si", 0.9938, 0.2498, 0.3499], ["Ge", 0.248, 0.9957, 0.3476], ["Si", 0.9946, 0.7469, 0.348], ["Ge", 0.2462, 0.497, 0.3497], ["Si", 0.4931, 0.2471, 0.3457], ["Ge", 0.7439, 0.9959, 0.3504], ["Si", 0.4948, 0.7515, 0.3508], ["Ge", 0.7532, 0.5037, 0.3497], ["Si", 0.1236, 0.1264, 0.305], ["Si", 0.3764, 0.3736, 0.305], ["Si", 0.1236, 0.6264, 0.305], ["Si", 0.3764, 0.8736, 0.305], ["Si", 0.6236, 0.1264, 0.305], ["Si", 0.8764, 0.3736, 0.305], ["Si", 0.6236, 0.6264, 0.305], ["Si", 0.8764, 0.8736, 0.305], ["Si", 0.9986, 0.0014, 0.2624], ["Si", 0.2514, 0.2486, 0.2624], ["Si", 0.9986, 0.5014, 0.2624], ["Si", 0.2514, 0.7486, 0.2624], ["Si", 0.4986, 0.0014, 0.2624], ["Si", 0.7514, 0.2486, 0.2624], ["Si", 0.4986, 0.5014, 0.2624], ["Si", 0.7514, 0.7486, 0.2624], ["Ge", 0.1236, 0.3736, 0.2188], ["Si", 0.3764, 0.1264, 0.2188], ["Ge", 0.1236, 0.8736, 0.2188], ["Si", 0.3764, 0.6264, 0.2188], ["Ge", 0.6236, 0.3736, 0.2188], ["Si", 0.8764, 0.1264, 0.2188], ["Ge", 0.6236, 0.8736, 0.2188], ["Si", 0.8764, 0.6264, 0.2188], ["Si", 0.9986, 0.2486, 0.1743], ["Ge", 0.2514, 0.0014, 0.1743], ["Si", 0.9986, 0.7486, 0.1743], ["Ge", 0.2514, 0.5014, 0.1743], ["Si", 0.4986, 0.2486, 0.1743], ["Ge", 0.7514, 0.0014, 0.1743], ["Si", 0.4986, 0.7486, 0.1743], ["Ge", 0.7514, 0.5014, 0.1743], ["Si", 0.1236, 0.1264, 0.1307], ["Si", 0.3764, 0.3736, 0.1307], ["Si", 0.1236, 0.6264, 0.1307], ["Si", 0.3764, 0.8736, 0.1307], ["Si", 0.6236, 0.1264, 0.1307], ["Si", 0.8764, 0.3736, 0.1307], ["Si", 0.6236, 0.6264, 0.1307], ["Si", 0.8764, 0.8736, 0.1307], ["Si", 0.0009, 0.997, 0.0871], ["Si", 0.2591, 0.2431, 0.0902], ["Si", 0.0013, 0.5015, 0.088], ["Si", 0.2527, 0.7468, 0.0863], ["Si", 0.5068, 0.9984, 0.0858], ["Si", 0.7555, 0.2438, 0.0865], ["Si", 0.4989, 0.5009, 0.0889], ["Si", 0.7549, 0.7492, 0.0875], ["Ge", 0.1309, 0.3651, 0.0483], ["Si", 0.3951, 0.1387, 0.0443], ["Ge", 0.1155, 0.8607, 0.0425], ["Si", 0.383, 0.6244, 0.042], ["Ge", 0.6272, 0.3758, 0.0468], ["Si", 0.889, 0.1272, 0.0402], ["Ge", 0.6267, 0.866, 0.0387], ["Si", 0.8996, 0.6457, 0.0452], ["Si", 0.0476, 0.2241, 0.9994], ["Ge", 0.2458, 0.0164, 0.0129], ["Si", 0.9976, 0.7693, 0.9806], ["Ge", 0.2722, 0.4711, 0.0024], ["Si", 0.4927, 0.2856, 0.9978], ["Ge", 0.7857, 0.9741, 0.9976], ["Si", 0.537, 0.7043, 0.9963], ["Ge", 0.759, 0.5181, 0.0116], ["O", 0.8198, 0.262, 0.8969], ["O", 0.5746, 0.1625, 0.786], ["O", 0.3161, 0.9222, 0.9718], ["Ta", 0.559, 0.2987, 0.6814], ["O", 0.7792, 0.627, 0.6819], ["Ta", 0.6457, 0.0647, 0.7464], ["Ta", 0.6911, 0.1739, 0.9189], ["O", 0.2786, 0.8095, 0.4766], ["O", 0.9235, 0.4059, 0.7087], ["O", 0.7609, 0.3141, 0.4698], ["O", 0.9482, 0.4665, 0.4844], ["Si", 0.4301, 0.6904, 0.9052], ["N", 0.0099, 0.2226, 0.6438], ["Si", 0.3889, 0.4072, 0.9167], ["O", 0.3282, 0.7491, 0.5597], ["O", 0.3223, 0.7873, 0.8917], ["O", 0.267, 0.7313, 0.7853], ["Ta", 0.5659, 0.3891, 0.5777], ["Si", 0.1017, 0.1192, 0.6699], ["N", 0.0392, 0.0659, 0.7161], ["N", 0.3182, 0.9872, 0.7608], ["O", 0.519, 0.5741, 0.7088], ["O", 0.0204, 0.6457, 0.6791], ["N", 0.1955, 0.2733, 0.7705], ["N", 0.8049, 0.1484, 0.7205], ["Ta", 0.8697, 0.6321, 0.818], ["O", 0.0329, 0.2901, 0.952], ["O", 0.5475, 0.6659, 0.7862], ["O", 0.5414, 0.6905, 0.8716], ["O", 0.3728, 0.2434, 0.83], ["O", 0.4751, 0.5407, 0.5619], ["O", 0.1879, 0.3887, 0.6593], ["Ta", 0.8387, 0.3605, 0.5209], ["N", 0.6264, 0.613, 0.4455], ["Si", 0.0163, 0.6317, 0.6275], ["Ta", 0.5982, 0.6077, 0.5087], ["O", 0.3064, 0.0816, 0.9119], ["O", 0.983, 0.6657, 0.7607], ["O", 0.7334, 0.9879, 0.4956], ["O", 0.3753, 0.6179, 0.6449], ["N", 0.1554, 0.126, 0.9803], ["O", 0.7699, 0.5723, 0.7653], ["Ta", 0.3031, 0.6045, 0.5919], ["Ta", 0.1461, 0.6172, 0.7912], ["O", 0.2216, 0.1813, 0.695], ["Ta", 0.8659, 0.2624, 0.6803], ["N", 0.3926, 0.3801, 0.9712], ["O", 0.1468, 0.6727, 0.6076], ["O", 0.3974, 0.7757, 0.7084], ["Ta", 0.9169, 0.0907, 0.7682], ["O", 0.5654, 0.9188, 0.7402], ["Si", 0.4695, 0.6831, 0.6786], ["O", 0.2681, 0.3347, 0.8986], ["O", 0.9899, 0.4385, 0.8875], ["O", 0.5864, 0.2315, 0.9618], ["O", 0.6446, 0.6087, 0.9847], ["O", 0.5197, 0.9461, 0.5531], ["N", 0.4959, 0.3355, 0.6269], ["O", 0.9034, 0.2252, 0.8038], ["O", 0.7385, 0.7513, 0.8261], ["Ta", 0.3787, 0.8704, 0.5218], ["O", 0.9783, 0.3489, 0.559], ["O", 0.8912, 0.6965, 0.6107], ["O", 0.1832, 0.5124, 0.7414], ["Ta", 0.4093, 0.8483, 0.7649], ["O", 0.2259, 0.4589, 0.5784], ["O", 0.1596, 0.0304, 0.6327], ["O", 0.6027, 0.1434, 0.8707], ["Ta", 0.2308, 0.9079, 0.9215], ["O", 0.5109, 0.4199, 0.794], ["Ta", 0.875, 0.3631, 0.8446], ["O", 0.2158, 0.4933, 0.8261], ["O", 0.4588, 0.2706, 0.5438], ["Ta", 0.0967, 0.3496, 0.6023], ["Ta", 0.2216, 0.3209, 0.8309], ["O", 0.513, 0.7735, 0.5031], ["O", 0.887, 0.866, 0.9761], ["O", 0.6588, 0.3863, 0.7214], ["O", 0.7383, 0.749, 0.4912], ["O", 0.7241, 0.5047, 0.5253], ["O", 0.1005, 0.2335, 0.8591], ["Ta", 0.1862, 0.097, 0.7546], ["Ta", 0.894, 0.0192, 0.5254], ["O", 0.9712, 0.9536, 0.4766], ["O", 0.8863, 0.1807, 0.5176], ["O", 0.5818, 0.7363, 0.6505], ["O", 0.8019, 0.5306, 0.8575], ["O", 0.9636, 0.6465, 0.9521], ["O", 0.9554, 0.4654, 0.8035], ["Ta", 0.3309, 0.178, 0.5279], ["O", 0.482, 0.4911, 0.483], ["O", 0.0007, 0.4877, 0.6196], ["O", 0.7831, 0.992, 0.78], ["O", 0.5623, 0.1361, 0.696], ["O", 0.5996, 0.1463, 0.449], ["O", 0.4797, 0.7392, 0.9505], ["O", 0.12, 0.1176, 0.4464], ["O", 0.0961, 0.0161, 0.9015], ["Ta", 0.9973, 0.478, 0.9439], ["O", 0.7086, 0.3427, 0.8278], ["O", 0.0712, 0.0407, 0.7945], ["O", 0.6787, 0.5071, 0.6117], ["O", 0.5056, 0.3625, 0.888], ["O", 0.6626, 0.7161, 0.5662], ["O", 0.0376, 0.011, 0.5609], ["O", 0.1202, 0.6284, 0.4555], ["Si", 0.1612, 0.0603, 0.5819], ["O", 0.5023, 0.8656, 0.8178], ["Ta", 0.6009, 0.5173, 0.7574], ["Ta", 0.6667, 0.8762, 0.5337], ["Ta", 0.2404, 0.3645, 0.7145], ["O", 0.4088, 0.3516, 0.7116], ["O", 0.8499, 0.4362, 0.9728], ["Ta", 0.9044, 0.5748, 0.716], ["O", 0.0309, 0.6783, 0.8352], ["O", 0.7115, 0.3056, 0.5602], ["O", 0.4098, 0.0354, 0.4853], ["O", 0.2776, 0.0031, 0.5527], ["O", 0.1607, 0.5063, 0.9623], ["O", 0.7433, 0.0335, 0.945], ["O", 0.7985, 0.9287, 0.5683], ["O", 0.1095, 0.8155, 0.9479], ["Si", 0.5889, 0.7484, 0.8274], ["Ta", 0.5453, 0.2814, 0.8337], ["N", 0.2018, 0.2087, 0.5708], ["Ta", 0.163, 0.168, 0.9164], ["Ta", 0.7195, 0.6615, 0.622], ["O", 0.3761, 0.5538, 0.9094], ["O", 0.7275, 0.2845, 0.6506], ["O", 0.2774, 0.2597, 0.4796]]}, "definitions": "The barrier for holes is the channel's valence edge less the insulator's, and that for electrons is the insulator's conduction edge less the channel's. By our own rule, the glass's valence edge passes over one filled level for every 20 anions, which in oxides usually puts it 0.2 to 0.7 eV under the highest, and with nitrogen can put it further. Its conduction edge passes over up to as many empty levels that are spread over fewer than ten atoms.", "run_times": ["r²SCAN and HSE06 on the channel's crystal in our DFT code (8 atoms): 120 s on 16 vCPUs (Intel Xeon).", "melt, quench and vibrations of the glass with PET-MAD, 6 runs (102 atoms): 837 to 2,651 s each on 4 vCPUs (AMD EPYC, Intel Xeon).", "r²SCAN relaxation of the glass in our DFT code, 6 runs (102 atoms): 192 to 663 s each on 16 vCPUs (AMD EPYC, Intel Xeon).", "levels of the glass in our DFT code, once with HSE06 and twice with dielectric-dependent PBE0, 6 runs (102 atoms): 224 to 734 s each on 16 vCPUs (AMD EPYC, Intel Xeon).", "melt and quench of the insulator on the channel with PET-MAD, 10 runs (218 atoms): 1,091 to 1,811 s each on 16 vCPUs (AMD EPYC).", "r²SCAN relaxation of the stack in our DFT code, 10 runs (218 atoms): 218 to 512 s each on 16 vCPUs (AMD EPYC, Intel Xeon)."]}